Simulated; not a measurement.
{"material": "amorphous Be₀.₈Y₀.₂O₁.₁ on GaAs", "family": "amorphous insulators on silicon, germanium and other cubic channels", "design": {"channel": "GaAs", "host": "Be", "guest": "Y", "share": 0.2, "nitrogen": 0}, "what": "one periodic stack of amorphous Be₀.₈Y₀.₂O₁.₁ and GaAs(001), with two interfaces", "formula": "Be64Ga48Y16As40O100", "method": "A stack is periodic, with two abrupt interfaces on GaAs(001), and has no native oxide, interlayer, hydrogen or fixed charge. Both of the channel's faces end in Ga. The insulator has just enough extra anions to take the electrons of the faces' cut bonds. The insulator was melted and quenched between the faces by the learned potential PET-MAD, with every mass set to 25 u, under restraints that keep the channel whole, its back bonds free of anions, the anions apart and the film unpolarised. Then r²SCAN relaxed it for up to about eight steps at one k-point, with the channel's inner planes held, and lined up the two sides by the potentials at their atoms. The insulator's edges are medians over 6 cells of the glass alone, which PET-MAD quenched and r²SCAN relaxed. They are from PBE0 with 1/ε∞ of exact exchange, in one snapshot of PET-MAD's zero-point and 300 K vibrations. The channel's edges are HSE06's at r²SCAN's lattice, with the valence edge raised as spin–orbit coupling raises r²SCAN's. The code is our DFT code, but for the channel's lattice and spin–orbit shift and the glass's ε∞, which are VASP's.", "check_against_measurements": {"summary": "This method failed its check, against internal photoemission from one group on 12 channels and photoemission from seven groups on silicon. Between channels, a change in the insulator's conduction edge over the channel's valence edge was 0.68 eV off (root mean square), where 0.5 was allowed and predicting no change gives 0.70. A change of insulator was 0.69 eV off for electrons, against 0.64, and 0.87 for holes, against 0.92. Without silica, both were about twice as far off as predicting no change. Against internal photoemission, the conduction edges of insulators other than silica lay 0.5 eV too low on silicon, on average, and 0.5 eV too high on germanium. Barriers for holes were 0.7 eV too high on average, and Al₂O₃'s and HfO₂'s on silicon 0.9 to 2.3 eV too high. Nine of the alloy channels weren't compared, SiGe among them. The channel's gap, which the barrier for electrons subtracts, is unchecked, as are the density, the permittivity and the bonds.", "properties": {}}, "caveats": ["The potential feels no long-range field, and it sets where the ions near the interface end up, and so the interface's dipole. Melting eight pairs again in r²SCAN moved their mean barriers by up to 0.7 eV, and the standard errors leave that out.", "A stack has a gap if r²SCAN gives it over 0.3 eV at its one k-point. The others are averaged in, and the mean is unsound if they are the majority.", "By our own rule, a cell is partly crystallised if its cations' strongest Bragg peak is over half a perfect crystal's. Glassy ones have 0.15 to 0.4 of it, and some lie between.", "The hybrid's gaps of these glasses can miss those of real films by about 2 eV either way. Silica's is 9.9 eV against a measured 8.9 (Afanas'ev and Stesmans, 2000)."], "this_stack": {"electron_barrier_ev": 2.574, "hole_barrier_ev": 3.419, "r2scan_gap_at_one_k_point_ev": 1.789}, "mean_of_all_stacks": {"electron_barrier_ev": 2.821, "hole_barrier_ev": 3.172, "percent_with_a_gap": 100.0}, "partly_crystallised": false, "strongest_bragg_peak_of_the_cations": 0.111, "mean_atom_of_the_channel_faces": {"bonds_to_insulator_anions": 2.0, "bonds_to_insulator_cations": 0.25, "bonds_along_the_face": 0.0, "share_with_under_four_bonds": 0.0}, "largest_force_left_ev_angstrom": 0.119, "quench_ps": 14.1, "structure_from_learned_potential": {"lattice_angstrom": [[11.336, 0.0, 0.0], [0.0, 11.336, 0.0], [0.0, 0.0, 30.501]], "sites_fractional": [["Ga", 0.9716, 0.9904, 0.4594], ["Ga", 0.239, 0.2631, 0.4723], ["Ga", 0.9838, 0.5035, 0.4637], ["Ga", 0.2857, 0.7889, 0.4701], ["Ga", 0.4841, 0.0101, 0.4572], ["Ga", 0.7928, 0.272, 0.4672], ["Ga", 0.4885, 0.4667, 0.4732], ["Ga", 0.7292, 0.8055, 0.4671], ["As", 0.1195, 0.3803, 0.4199], ["As", 0.3587, 0.1418, 0.419], ["As", 0.1266, 0.8754, 0.4217], ["As", 0.3809, 0.625, 0.4268], ["As", 0.6303, 0.3702, 0.4236], ["As", 0.8827, 0.1381, 0.4132], ["As", 0.615, 0.893, 0.4108], ["As", 0.857, 0.643, 0.4242], ["Ga", 0.0092, 0.2574, 0.3695], ["Ga", 0.2466, 0.0022, 0.3726], ["Ga", 0.9965, 0.748, 0.3743], ["Ga", 0.2525, 0.5038, 0.3753], ["Ga", 0.5017, 0.2522, 0.3732], ["Ga", 0.7549, 0.0081, 0.3695], ["Ga", 0.4974, 0.7459, 0.3726], ["Ga", 0.7484, 0.5059, 0.3751], ["As", 0.125, 0.125, 0.3252], ["As", 0.375, 0.375, 0.3252], ["As", 0.125, 0.625, 0.3252], ["As", 0.375, 0.875, 0.3252], ["As", 0.625, 0.125, 0.3252], ["As", 0.875, 0.375, 0.3252], ["As", 0.625, 0.625, 0.3252], ["As", 0.875, 0.875, 0.3252], ["Ga", 0.0, 0.0, 0.2788], ["Ga", 0.25, 0.25, 0.2788], ["Ga", 0.0, 0.5, 0.2788], ["Ga", 0.25, 0.75, 0.2788], ["Ga", 0.5, 0.0, 0.2788], ["Ga", 0.75, 0.25, 0.2788], ["Ga", 0.5, 0.5, 0.2788], ["Ga", 0.75, 0.75, 0.2788], ["As", 0.125, 0.375, 0.2323], ["As", 0.375, 0.125, 0.2323], ["As", 0.125, 0.875, 0.2323], ["As", 0.375, 0.625, 0.2323], ["As", 0.625, 0.375, 0.2323], ["As", 0.875, 0.125, 0.2323], ["As", 0.625, 0.875, 0.2323], ["As", 0.875, 0.625, 0.2323], ["Ga", 0.0, 0.25, 0.1858], ["Ga", 0.25, 0.0, 0.1858], ["Ga", 0.0, 0.75, 0.1858], ["Ga", 0.25, 0.5, 0.1858], ["Ga", 0.5, 0.25, 0.1858], ["Ga", 0.75, 0.0, 0.1858], ["Ga", 0.5, 0.75, 0.1858], ["Ga", 0.75, 0.5, 0.1858], ["As", 0.125, 0.125, 0.1394], ["As", 0.375, 0.375, 0.1394], ["As", 0.125, 0.625, 0.1394], ["As", 0.375, 0.875, 0.1394], ["As", 0.625, 0.125, 0.1394], ["As", 0.875, 0.375, 0.1394], ["As", 0.625, 0.625, 0.1394], ["As", 0.875, 0.875, 0.1394], ["Ga", 0.0058, 0.9968, 0.0931], ["Ga", 0.2469, 0.2517, 0.094], ["Ga", 0.006, 0.4961, 0.0938], ["Ga", 0.2563, 0.7479, 0.0904], ["Ga", 0.4989, 0.9987, 0.0918], ["Ga", 0.7516, 0.2454, 0.0925], ["Ga", 0.5063, 0.4989, 0.0902], ["Ga", 0.7494, 0.7464, 0.0923], ["As", 0.1308, 0.3768, 0.045], ["As", 0.3636, 0.1231, 0.0482], ["As", 0.1321, 0.8765, 0.0444], ["As", 0.386, 0.6245, 0.0402], ["As", 0.6356, 0.3698, 0.0426], ["As", 0.8795, 0.119, 0.0475], ["As", 0.6264, 0.8728, 0.0434], ["As", 0.8788, 0.6147, 0.0484], ["Ga", 0.0034, 0.2452, 0.0016], ["Ga", 0.2237, 0.0263, 0.9954], ["Ga", 0.9978, 0.7484, 0.0052], ["Ga", 0.2783, 0.4771, 0.997], ["Ga", 0.4824, 0.2562, 0.0051], ["Ga", 0.7853, 0.968, 0.0019], ["Ga", 0.5176, 0.7451, 0.9918], ["Ga", 0.7993, 0.4601, 0.9986], ["Y", 0.1666, 0.1957, 0.744], ["O", 0.8366, 0.4268, 0.8729], ["Be", 0.5734, 0.3336, 0.6562], ["O", 0.9683, 0.0522, 0.5171], ["O", 0.1758, 0.3564, 0.8593], ["Be", 0.4687, 0.2941, 0.7157], ["O", 0.7543, 0.3918, 0.5637], ["Y", 0.0121, 0.7727, 0.7632], ["O", 0.8381, 0.7407, 0.9026], ["Be", 0.3325, 0.376, 0.7709], ["O", 0.3889, 0.6259, 0.8335], ["O", 0.3161, 0.5115, 0.6523], ["O", 0.1528, 0.2038, 0.6686], ["Be", 0.0838, 0.4746, 0.7598], ["Be", 0.5517, 0.4675, 0.7458], ["O", 0.661, 0.7972, 0.6005], ["Be", 0.43, 0.0681, 0.9345], ["Be", 0.7004, 0.5057, 0.5447], ["O", 0.1498, 0.0971, 0.8071], ["Y", 0.9438, 0.603, 0.8614], ["Be", 0.5175, 0.8998, 0.5236], ["O", 0.7773, 0.1151, 0.7016], ["O", 0.2129, 0.4506, 0.7821], ["O", 0.1121, 0.8439, 0.6176], ["Be", 0.6093, 0.0761, 0.9376], ["Be", 0.8558, 0.8416, 0.8545], ["Be", 0.474, 0.5213, 0.8257], ["Be", 0.7545, 0.8551, 0.7685], ["Be", 0.6587, 0.3234, 0.5907], ["Be", 0.0257, 0.7543, 0.6365], ["O", 0.0298, 0.4777, 0.9129], ["Be", 0.4622, 0.2007, 0.7981], ["O", 0.0159, 0.7514, 0.6871], ["Be", 0.5443, 0.7523, 0.9127], ["O", 0.6155, 0.1933, 0.5762], ["O", 0.8466, 0.6505, 0.7461], ["O", 0.0876, 0.6756, 0.9621], ["Be", 0.5238, 0.7993, 0.5979], ["Be", 0.3552, 0.8811, 0.9152], ["O", 0.0354, 0.364, 0.7325], ["Be", 0.1288, 0.5722, 0.9283], ["O", 0.0657, 0.11, 0.8882], ["O", 0.4366, 0.795, 0.9409], ["O", 0.9511, 0.7759, 0.8285], ["O", 0.8841, 0.3935, 0.4925], ["Be", 0.0586, 0.2793, 0.6453], ["O", 0.0933, 0.1171, 0.9753], ["O", 0.4104, 0.8837, 0.4869], ["Y", 0.3149, 0.6373, 0.767], ["O", 0.4923, 0.2119, 0.6697], ["Be", 0.8014, 0.0457, 0.9061], ["O", 0.7392, 0.8575, 0.8218], ["O", 0.195, 0.2797, 0.9338], ["Be", 0.6351, 0.1362, 0.531], ["Be", 0.6898, 0.7364, 0.5546], ["O", 0.7528, 0.1562, 0.5071], ["O", 0.5607, 0.7664, 0.8633], ["O", 0.5418, 0.4083, 0.6107], ["Y", 0.6046, 0.0248, 0.8391], ["O", 0.5154, 0.1501, 0.9613], ["Be", 0.0224, 0.9856, 0.8973], ["O", 0.3539, 0.4787, 0.5693], ["O", 0.5492, 0.2481, 0.7554], ["O", 0.3209, 0.8431, 0.8668], ["Y", 0.2843, 0.8135, 0.5892], ["Be", 0.8911, 0.3657, 0.8293], ["O", 0.3597, 0.3699, 0.4926], ["Be", 0.8888, 0.3832, 0.5479], ["O", 0.7439, 0.6147, 0.8306], ["Be", 0.7628, 0.5567, 0.7145], ["Be", 0.6782, 0.7376, 0.8401], ["O", 0.3153, 0.9633, 0.6427], ["O", 0.6307, 0.7006, 0.9478], ["O", 0.1575, 0.4074, 0.5336], ["Y", 0.1195, 0.0139, 0.6599], ["O", 0.5601, 0.2307, 0.8362], ["O", 0.1212, 0.3702, 0.6154], ["Y", 0.4944, 0.5794, 0.6573], ["O", 0.2401, 0.004, 0.7239], ["O", 0.3935, 0.3231, 0.8882], ["O", 0.9675, 0.7485, 0.5363], ["O", 0.5637, 0.4926, 0.528], ["O", 0.4644, 0.934, 0.7116], ["O", 0.0031, 0.4641, 0.8112], ["O", 0.4279, 0.812, 0.7876], ["Be", 0.3437, 0.9627, 0.6927], ["Be", 0.6519, 0.2591, 0.7967], ["O", 0.4665, 0.9031, 0.573], ["O", 0.8235, 0.4354, 0.7027], ["Be", 0.4345, 0.7588, 0.8371], ["O", 0.3409, 0.2688, 0.8049], ["O", 0.5725, 0.4567, 0.8526], ["O", 0.6529, 0.5578, 0.7535], ["O", 0.9163, 0.9786, 0.6541], ["O", 0.061, 0.8772, 0.9221], ["Be", 0.0523, 0.6206, 0.6952], ["Y", 0.869, 0.2446, 0.7447], ["O", 0.8315, 0.9236, 0.4832], ["Be", 0.0986, 0.5323, 0.5444], ["O", 0.1766, 0.1755, 0.5183], ["O", 0.1054, 0.0761, 0.5855], ["Be", 0.2766, 0.5393, 0.6052], ["Be", 0.486, 0.456, 0.5681], ["O", 0.6858, 0.6393, 0.681], ["Be", 0.9667, 0.4208, 0.692], ["O", 0.7345, 0.0381, 0.9501], ["Be", 0.7577, 0.6068, 0.7808], ["O", 0.4427, 0.4718, 0.7766], ["Be", 0.0595, 0.1517, 0.8384], ["O", 0.7535, 0.1237, 0.8719], ["O", 0.4346, 0.7051, 0.6093], ["Be", 0.6927, 0.9304, 0.5993], ["Be", 0.8903, 0.0217, 0.7085], ["Y", 0.5926, 0.0774, 0.7187], ["O", 0.1916, 0.7757, 0.8001], ["O", 0.6444, 0.811, 0.7429], ["O", 0.3303, 0.3096, 0.7225], ["Be", 0.81, 0.3621, 0.661], ["O", 0.5368, 0.4145, 0.6984], ["O", 0.8986, 0.3458, 0.97], ["Y", 0.9725, 0.9098, 0.5722], ["Be", 0.3214, 0.3487, 0.9314], ["Be", 0.2199, 0.7511, 0.8507], ["O", 0.629, 0.8013, 0.5164], ["O", 0.9729, 0.266, 0.5594], ["O", 0.8573, 0.9001, 0.738], ["Y", 0.7975, 0.1299, 0.6276], ["Be", 0.7571, 0.6617, 0.934], ["O", 0.3133, 0.9993, 0.9429], ["O", 0.8071, 0.5391, 0.9458], ["Be", 0.1289, 0.166, 0.9281], ["Be", 0.3013, 0.3069, 0.8512], ["O", 0.9389, 0.2238, 0.8221], ["O", 0.3235, 0.1904, 0.5909], ["Be", 0.8942, 0.435, 0.9234], ["O", 0.1598, 0.5974, 0.5909], ["Y", 0.8112, 0.7876, 0.6748], ["O", 0.7572, 0.3619, 0.8024], ["O", 0.9059, 0.7329, 0.6139], ["O", 0.2396, 0.4922, 0.9378], ["O", 0.1419, 0.6747, 0.8836], ["O", 0.8843, 0.851, 0.9786], ["Be", 0.0416, 0.1514, 0.5409], ["Be", 0.2896, 0.4198, 0.5321], ["Be", 0.496, 0.8233, 0.7418], ["O", 0.461, 0.0597, 0.7933], ["Be", 0.1093, 0.7566, 0.9222], ["O", 0.0888, 0.5921, 0.4971], ["Be", 0.1326, 0.427, 0.8221], ["O", 0.2025, 0.7859, 0.5227], ["Be", 0.1411, 0.388, 0.9081], ["Be", 0.713, 0.4597, 0.8432], ["O", 0.9284, 0.2937, 0.658], ["Be", 0.0834, 0.7168, 0.5158], ["O", 0.9696, 0.5076, 0.5697], ["Be", 0.0829, 0.3426, 0.5673], ["O", 0.9965, 0.1006, 0.7263], ["Be", 0.8209, 0.0356, 0.5183], ["O", 0.5246, 0.014, 0.9035], ["Y", 0.302, 0.3181, 0.6473], ["Be", 0.0597, 0.5066, 0.6147], ["O", 0.4706, 0.6842, 0.7187], ["Y", 0.4719, 0.0805, 0.6082], ["O", 0.7628, 0.6254, 0.5509], ["O", 0.551, 0.0399, 0.5125], ["Be", 0.218, 0.1422, 0.5661], ["O", 0.7039, 0.3009, 0.6429], ["O", 0.104, 0.605, 0.7408], ["O", 0.6457, 0.0053, 0.6382], ["O", 0.0177, 0.5246, 0.6637], ["Be", 0.8139, 0.1625, 0.8301], ["Be", 0.5144, 0.335, 0.8641], ["O", 0.789, 0.9912, 0.5699], ["Be", 0.8982, 0.6494, 0.5672], ["Y", 0.2922, 0.9586, 0.7959], ["Be", 0.9122, 0.8462, 0.9272], ["Be", 0.6122, 0.6792, 0.7255], ["O", 0.8871, 0.95, 0.89], ["O", 0.3873, 0.3638, 0.9777], ["O", 0.7316, 0.1362, 0.789]]}, "structure_after_r2scan": {"lattice_angstrom": [[11.336, 0.0, 0.0], [0.0, 11.336, 0.0], [0.0, 0.0, 30.501]], "sites_fractional": [["Ga", 0.9708, 0.9861, 0.459], ["Ga", 0.2363, 0.2612, 0.4723], ["Ga", 0.9823, 0.5013, 0.4636], ["Ga", 0.2827, 0.7863, 0.4696], ["Ga", 0.4825, 0.0063, 0.4563], ["Ga", 0.7921, 0.2683, 0.4668], ["Ga", 0.4867, 0.4643, 0.4725], ["Ga", 0.7288, 0.8008, 0.4665], ["As", 0.1184, 0.3795, 0.4199], ["As", 0.3575, 0.1401, 0.4192], ["As", 0.126, 0.8738, 0.4211], ["As", 0.3796, 0.623, 0.4267], ["As", 0.6292, 0.3675, 0.4235], ["As", 0.8832, 0.1357, 0.4131], ["As", 0.6143, 0.8908, 0.4103], ["As", 0.8556, 0.6412, 0.4243], ["Ga", 0.0086, 0.2567, 0.3694], ["Ga", 0.2465, 0.0014, 0.3724], ["Ga", 0.9955, 0.7466, 0.3742], ["Ga", 0.2521, 0.503, 0.3753], ["Ga", 0.5006, 0.2508, 0.3733], ["Ga", 0.7542, 0.0072, 0.3696], ["Ga", 0.4959, 0.7442, 0.3726], ["Ga", 0.7473, 0.5039, 0.3751], ["As", 0.125, 0.125, 0.3252], ["As", 0.375, 0.375, 0.3252], ["As", 0.125, 0.625, 0.3252], ["As", 0.375, 0.875, 0.3252], ["As", 0.625, 0.125, 0.3252], ["As", 0.875, 0.375, 0.3252], ["As", 0.625, 0.625, 0.3252], ["As", 0.875, 0.875, 0.3252], ["Ga", 0.0, 0.0, 0.2788], ["Ga", 0.25, 0.25, 0.2788], ["Ga", 0.0, 0.5, 0.2788], ["Ga", 0.25, 0.75, 0.2788], ["Ga", 0.5, 0.0, 0.2788], ["Ga", 0.75, 0.25, 0.2788], ["Ga", 0.5, 0.5, 0.2788], ["Ga", 0.75, 0.75, 0.2788], ["As", 0.125, 0.375, 0.2323], ["As", 0.375, 0.125, 0.2323], ["As", 0.125, 0.875, 0.2323], ["As", 0.375, 0.625, 0.2323], ["As", 0.625, 0.375, 0.2323], ["As", 0.875, 0.125, 0.2323], ["As", 0.625, 0.875, 0.2323], ["As", 0.875, 0.625, 0.2323], ["Ga", 0.0, 0.25, 0.1858], ["Ga", 0.25, 0.0, 0.1858], ["Ga", 0.0, 0.75, 0.1858], ["Ga", 0.25, 0.5, 0.1858], ["Ga", 0.5, 0.25, 0.1858], ["Ga", 0.75, 0.0, 0.1858], ["Ga", 0.5, 0.75, 0.1858], ["Ga", 0.75, 0.5, 0.1858], ["As", 0.125, 0.125, 0.1394], ["As", 0.375, 0.375, 0.1394], ["As", 0.125, 0.625, 0.1394], ["As", 0.375, 0.875, 0.1394], ["As", 0.625, 0.125, 0.1394], ["As", 0.875, 0.375, 0.1394], ["As", 0.625, 0.625, 0.1394], ["As", 0.875, 0.875, 0.1394], ["Ga", 0.0063, 0.996, 0.0931], ["Ga", 0.2472, 0.2508, 0.0937], ["Ga", 0.0066, 0.4954, 0.0934], ["Ga", 0.2572, 0.7461, 0.0903], ["Ga", 0.4992, 0.9979, 0.0917], ["Ga", 0.7521, 0.245, 0.0924], ["Ga", 0.5068, 0.4976, 0.0901], ["Ga", 0.7491, 0.7459, 0.0921], ["As", 0.1303, 0.3744, 0.0441], ["As", 0.3621, 0.119, 0.0481], ["As", 0.1318, 0.874, 0.0444], ["As", 0.3854, 0.621, 0.0396], ["As", 0.6362, 0.3687, 0.042], ["As", 0.8782, 0.1162, 0.0473], ["As", 0.6255, 0.8714, 0.0429], ["As", 0.8768, 0.6127, 0.048], ["Ga", 0.0026, 0.2412, 0.0016], ["Ga", 0.223, 0.0219, 0.9946], ["Ga", 0.9965, 0.7461, 0.0053], ["Ga", 0.2801, 0.4711, 0.996], ["Ga", 0.4842, 0.2511, 0.006], ["Ga", 0.7853, 0.9648, 0.0016], ["Ga", 0.5179, 0.7414, 0.9914], ["Ga", 0.8003, 0.4579, 0.9977], ["Y", 0.1638, 0.189, 0.744], ["O", 0.8374, 0.4178, 0.8729], ["Be", 0.5712, 0.3266, 0.6556], ["O", 0.9669, 0.0469, 0.5169], ["O", 0.1802, 0.3498, 0.8599], ["Be", 0.4683, 0.2855, 0.7153], ["O", 0.7524, 0.3862, 0.5629], ["Y", 0.0113, 0.7636, 0.7632], ["O", 0.8371, 0.738, 0.9017], ["Be", 0.3328, 0.3653, 0.7712], ["O", 0.3892, 0.6165, 0.8336], ["O", 0.3154, 0.5045, 0.6515], ["O", 0.1515, 0.1977, 0.6687], ["Be", 0.0829, 0.4655, 0.7602], ["Be", 0.5496, 0.4603, 0.7452], ["O", 0.6595, 0.792, 0.6], ["Be", 0.4327, 0.0601, 0.9354], ["Be", 0.6989, 0.5002, 0.5438], ["O", 0.1501, 0.0901, 0.807], ["Y", 0.9427, 0.5963, 0.8624], ["Be", 0.5165, 0.8948, 0.5226], ["O", 0.7754, 0.1055, 0.7014], ["O", 0.2119, 0.4378, 0.7818], ["O", 0.1116, 0.8389, 0.6172], ["Be", 0.6109, 0.0723, 0.938], ["Be", 0.8554, 0.8339, 0.8546], ["Be", 0.4739, 0.5117, 0.8261], ["Be", 0.7533, 0.8464, 0.7682], ["Be", 0.6572, 0.3178, 0.5899], ["Be", 0.0274, 0.7473, 0.6362], ["O", 0.0312, 0.4706, 0.9127], ["Be", 0.4644, 0.1907, 0.7976], ["O", 0.0196, 0.7435, 0.6869], ["Be", 0.5436, 0.7447, 0.9125], ["O", 0.6128, 0.1891, 0.5749], ["O", 0.8456, 0.6403, 0.7455], ["O", 0.0836, 0.6716, 0.9618], ["Be", 0.5222, 0.7953, 0.5978], ["Be", 0.3541, 0.874, 0.9149], ["O", 0.032, 0.3565, 0.7325], ["Be", 0.1257, 0.5682, 0.929], ["O", 0.067, 0.1056, 0.8882], ["O", 0.4354, 0.7873, 0.9403], ["O", 0.9505, 0.7679, 0.8282], ["O", 0.8825, 0.3909, 0.492], ["Be", 0.0575, 0.2726, 0.6449], ["O", 0.0922, 0.1128, 0.975], ["O", 0.409, 0.8793, 0.4858], ["Y", 0.3147, 0.6287, 0.7675], ["O", 0.49, 0.2054, 0.6689], ["Be", 0.8046, 0.0432, 0.906], ["O", 0.7389, 0.8489, 0.8214], ["O", 0.2, 0.2729, 0.9342], ["Be", 0.6331, 0.1322, 0.5298], ["Be", 0.6879, 0.7313, 0.5541], ["O", 0.7511, 0.1509, 0.506], ["O", 0.5601, 0.7574, 0.863], ["O", 0.5397, 0.4025, 0.6097], ["Y", 0.608, 0.018, 0.8393], ["O", 0.5162, 0.144, 0.962], ["Be", 0.0228, 0.981, 0.8969], ["O", 0.3532, 0.4793, 0.5679], ["O", 0.5499, 0.2388, 0.7545], ["O", 0.3205, 0.8359, 0.8663], ["Y", 0.2833, 0.8112, 0.5885], ["Be", 0.8938, 0.3588, 0.8294], ["O", 0.3575, 0.3686, 0.4917], ["Be", 0.8869, 0.3781, 0.5472], ["O", 0.7431, 0.6054, 0.8302], ["Be", 0.7615, 0.5489, 0.7138], ["Be", 0.6778, 0.7289, 0.8399], ["O", 0.3144, 0.96, 0.6423], ["O", 0.6319, 0.6973, 0.9477], ["O", 0.1564, 0.4032, 0.5331], ["Y", 0.1185, 0.0076, 0.66], ["O", 0.5624, 0.2213, 0.8352], ["O", 0.1198, 0.3636, 0.6149], ["Y", 0.4944, 0.573, 0.6563], ["O", 0.2396, 0.9974, 0.7236], ["O", 0.3971, 0.3073, 0.8881], ["O", 0.9638, 0.7442, 0.536], ["O", 0.563, 0.4881, 0.5273], ["O", 0.4622, 0.9241, 0.7109], ["O", 0.0047, 0.4574, 0.8117], ["O", 0.4265, 0.8023, 0.7872], ["Be", 0.3427, 0.9565, 0.6921], ["Be", 0.6541, 0.2511, 0.7963], ["O", 0.4654, 0.898, 0.5721], ["O", 0.8214, 0.4282, 0.7017], ["Be", 0.434, 0.7498, 0.8371], ["O", 0.343, 0.2577, 0.805], ["O", 0.573, 0.4463, 0.8525], ["O", 0.6518, 0.5492, 0.7527], ["O", 0.9144, 0.9703, 0.6536], ["O", 0.0611, 0.8733, 0.9218], ["Be", 0.0535, 0.6125, 0.6954], ["Y", 0.868, 0.2355, 0.7442], ["O", 0.8299, 0.9204, 0.482], ["Be", 0.0966, 0.5279, 0.5444], ["O", 0.1747, 0.1703, 0.5179], ["O", 0.1039, 0.0713, 0.5854], ["Be", 0.2753, 0.535, 0.6047], ["Be", 0.4845, 0.452, 0.567], ["O", 0.6846, 0.6322, 0.6804], ["Be", 0.9639, 0.4142, 0.6921], ["O", 0.737, 0.0362, 0.9497], ["Be", 0.7576, 0.5948, 0.7804], ["O", 0.4422, 0.4624, 0.7768], ["Be", 0.0606, 0.1462, 0.8386], ["O", 0.756, 0.1198, 0.8715], ["O", 0.4325, 0.702, 0.6098], ["Be", 0.6906, 0.9252, 0.5987], ["Be", 0.8884, 0.0126, 0.7079], ["Y", 0.5908, 0.0673, 0.7189], ["O", 0.1907, 0.7695, 0.7997], ["O", 0.6425, 0.8032, 0.7425], ["O", 0.3302, 0.3002, 0.7227], ["Be", 0.8084, 0.3539, 0.6605], ["O", 0.5345, 0.407, 0.6978], ["O", 0.8978, 0.3413, 0.9694], ["Y", 0.9711, 0.9051, 0.5721], ["Be", 0.3291, 0.3281, 0.9319], ["Be", 0.2167, 0.7472, 0.8507], ["O", 0.6279, 0.7964, 0.5158], ["O", 0.9718, 0.2616, 0.5581], ["O", 0.8562, 0.8907, 0.7373], ["Y", 0.7956, 0.1223, 0.6278], ["Be", 0.7585, 0.6596, 0.9342], ["O", 0.3148, 0.9933, 0.9424], ["O", 0.8105, 0.5368, 0.9446], ["Be", 0.1288, 0.1619, 0.9284], ["Be", 0.3033, 0.2953, 0.8514], ["O", 0.9411, 0.2175, 0.8214], ["O", 0.3214, 0.1866, 0.5903], ["Be", 0.8961, 0.4279, 0.9234], ["O", 0.1573, 0.5915, 0.5911], ["Y", 0.8121, 0.779, 0.6744], ["O", 0.758, 0.3541, 0.8019], ["O", 0.9068, 0.7251, 0.6141], ["O", 0.2372, 0.4908, 0.9377], ["O", 0.1388, 0.6711, 0.8833], ["O", 0.8832, 0.8475, 0.9778], ["Be", 0.04, 0.1468, 0.5402], ["Be", 0.2881, 0.4188, 0.5311], ["Be", 0.4941, 0.8142, 0.7415], ["O", 0.4657, 0.0493, 0.7924], ["Be", 0.1082, 0.7523, 0.9224], ["O", 0.0876, 0.5889, 0.4974], ["Be", 0.134, 0.419, 0.8229], ["O", 0.1991, 0.7841, 0.5224], ["Be", 0.1498, 0.3863, 0.9095], ["Be", 0.7135, 0.4503, 0.8433], ["O", 0.9268, 0.2856, 0.6575], ["Be", 0.0804, 0.7139, 0.5157], ["O", 0.9681, 0.5022, 0.5695], ["Be", 0.081, 0.3384, 0.5668], ["O", 0.995, 0.0921, 0.7254], ["Be", 0.8197, 0.0311, 0.5175], ["O", 0.5275, 0.0087, 0.9037], ["Y", 0.3012, 0.3113, 0.6476], ["Be", 0.0578, 0.5006, 0.6148], ["O", 0.4696, 0.6742, 0.7186], ["Y", 0.4701, 0.0766, 0.607], ["O", 0.7611, 0.6198, 0.5508], ["O", 0.5495, 0.0351, 0.5116], ["Be", 0.2157, 0.1378, 0.5658], ["O", 0.7018, 0.2941, 0.6421], ["O", 0.1042, 0.5954, 0.7411], ["O", 0.6428, 0.0004, 0.6373], ["O", 0.0168, 0.5168, 0.6639], ["Be", 0.8164, 0.1566, 0.8298], ["Be", 0.5173, 0.3237, 0.8641], ["O", 0.7871, 0.9858, 0.5694], ["Be", 0.8967, 0.6435, 0.5673], ["Y", 0.2931, 0.9511, 0.7954], ["Be", 0.9116, 0.843, 0.9268], ["Be", 0.6114, 0.6713, 0.7251], ["O", 0.8879, 0.9458, 0.8891], ["O", 0.3895, 0.3575, 0.9772], ["O", 0.7343, 0.1288, 0.7888]]}, "definitions": "The barrier for holes is the channel's valence edge less the insulator's, and that for electrons is the insulator's conduction edge less the channel's. By our own rule, the glass's valence edge passes over one filled level for every 20 anions, which in oxides usually puts it 0.2 to 0.7 eV under the highest, and with nitrogen can put it further. Its conduction edge passes over up to as many empty levels that are spread over fewer than ten atoms.", "run_times": ["r²SCAN and HSE06 on the channel's crystal in our DFT code (8 atoms): 46 s on 16 vCPUs (Intel Xeon).", "melt, quench and vibrations of the glass with PET-MAD, 6 runs (126 atoms): 1,318 to 4,659 s each on 4 vCPUs (AMD EPYC, Intel Xeon).", "r²SCAN relaxation of the glass in our DFT code, 6 runs (126 atoms): 101 to 212 s each on 16 vCPUs (AMD EPYC, Intel Xeon).", "levels of the glass in our DFT code, once with HSE06 and twice with dielectric-dependent PBE0, 6 runs (126 atoms): 163 to 293 s each on 16 vCPUs (AMD EPYC, Intel Xeon).", "melt and quench of the insulator on the channel with PET-MAD, 10 runs (268 atoms): 746 to 2,646 s each on 16 vCPUs (AMD EPYC, Intel Xeon).", "r²SCAN relaxation of the stack in our DFT code, 10 runs (268 atoms): 151 to 415 s each on 16 vCPUs (AMD EPYC, Intel Xeon)."]}